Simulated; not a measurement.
{"material": "amorphous SiO₂/largely crystalline HfO₂ with an oxide layer of 75% W and 25% Sr", "family": "dipole layers between amorphous silica and largely crystalline hafnia", "design": {"dopant": "W", "codopant": "Sr", "share": 25}, "added_cations_1e14_per_cm2": {"Sr": 1.81, "W": 5.44}, "method": "Learned potentials made this structure. NEP89 quenched the two films, and PET-MAD relaxed them, and then, with every mass set to 25 u, melted the middle of the stack at 5000 K, held it at 3200 K for 4.5 ps, cooled it to 1400 K in 9 ps and then to 100 K, and relaxed it. r²SCAN at 500 eV (PAW, Γ point, dipole correction) then relaxed it for up to 12 steps, towards 0.12 eV/Å. Atoms tagged 0 stayed where the potentials put them, and those tagged 2 moved as one body. The undoped stacks' and crystalline oxides' values were calculated beforehand in the DFT code, with the same PAW files. A threshold shift is the vacuum step of a blank, which is the same stack with a layer of HfO₂, less this stack's.", "check_against_measurements": "This method missed its check: for six elements, differences between mean shifts were 0.32 V off, where 0.25 was allowed and predicting no change gives 0.44. That supports a large change's direction, and not its size. The other quantities are unchecked. Measured with Sr alone, in other stacks: the most negative of five caps of unknown dose (Kirsch et al., Applied Physics Letters, 2008), whose shifts were 0.25 to 0.6 V in size (Sivasubramani et al., VLSI Symposium 2007). No measured shift was compared for W.", "limits": "There is no silicon channel, gate metal or fixed charge, and the layer was put at the interface by hand. The potentials have no explicit long-range electrostatics. PET-MAD's energies favour large dipoles more than r²SCAN's do, so it probably exaggerates differences between layers. The slab's free faces can set its gap. The melt's height is fixed by an assumed volume for each oxide, which the added thickness mostly repeats.", "note": "This is one small glass. Its step scatters from glass to glass by 0.6 to 1.2 V, depending on the layer, so only the mean of many is a prediction. A state's shares are as the DFT code divides it among the atoms, and another division would give other shares.", "zero_of_the_shifts": "The blank only adds HfO₂ to HfO₂, which should shift nothing, yet its vacuum step lies 0.26 ± 0.05 V from that of the stack with no layer, for an unknown cause. So the zero of these shifts is unsure by about that much, and those from the blank were mostly more negative than the measured ones.", "threshold_shift_of_all_cells_V": {"mean": -0.501, "standard_error": 0.077, "cells": 128, "mean_from_the_stack_with_no_layer": -0.236}, "r2SCAN": {"vacuum_step_hafnia_less_silica_eV": -1.96, "slab_gap_eV": 2.479, "highest_filled_state_shares": {"O": 0.96, "Si": 0.01, "Hf": 0.0, "Sr": 0.0, "W": 0.02}, "lowest_empty_state_shares": {"O": 0.37, "Si": 0.0, "Hf": 0.05, "Sr": 0.0, "W": 0.58}, "threshold_shift_V": 0.316, "largest_force_left_eV_per_angstrom": 0.11, "dopants": {"Sr": {"effective_coordination_number": 6.21, "oxygen_bond_angstrom": 2.599, "share_of_its_oxygens_on_Si": 0.42, "share_of_its_oxygens_on_Hf": 0.5}, "W": {"effective_coordination_number": 4.83, "oxygen_bond_angstrom": 1.857, "share_of_its_oxygens_on_Si": 0.26, "share_of_its_oxygens_on_Hf": 0.45}}, "Si_O_Si_bridges": 41, "oxygens_on_one_Si": 14, "O_O_bonds": 0}, "structure_from_the_learned_potentials": {"cell_angstrom": [10.5, 10.5, 30.0], "elements": "O Si Si O O Si Si O O Si O O Si O O O O O Si O O O O O O O O O Si O O Si O O O Si Si O O O Si O O O Si O O Si O O Si Si Si O Si O O O O Si O O Si Si Si O Si Si O O O O O O Hf O Hf Hf O O O O Hf Hf O Hf O O O O O O Hf Hf O O Hf Hf O O Hf O O Hf Hf O O O O Hf Hf O O Hf O O Hf O O O O O Hf O O Hf O Hf O Hf O O O O Hf O O O Hf O O O O Hf O O Sr W O O O O O W W O Sr O O O O O O O O W O O O W O W", "tags": "0111010000010110100011110101010100000000111101111010001110010101110110011122112221212211122212112211221222211112112111221212121112222212112211211111111111111111111111111111", "positions_angstrom": [[0.079, 10.281, 7.564], [9.202, 3.948, 12.716], [5.197, 7.579, 11.66], [0.752, 3.423, 9.667], [1.404, 2.57, 7.36], [7.174, 3.585, 8.935], [5.028, 10.358, 6.928], [2.867, 2.865, 5.25], [10.083, 4.404, 7.583], [9.795, 4.608, 5.972], [2.537, 8.238, 8.332], [10.047, 0.995, 9.766], [1.362, 2.436, 5.738], [8.86, 6.948, 10.366], [6.787, 0.642, 10.535], [9.0, 10.304, 5.404], [6.372, 6.56, 11.236], [5.268, 10.115, 8.507], [1.043, 3.939, 8.159], [8.203, 4.44, 5.621], [8.582, 3.016, 9.458], [5.344, 7.988, 13.197], [9.949, 2.826, 11.77], [1.544, 6.404, 9.97], [4.459, 1.349, 6.624], [10.394, 4.877, 13.363], [0.972, 0.906, 5.348], [5.335, 8.921, 10.781], [0.024, 10.211, 5.926], [6.305, 7.973, 16.398], [4.045, 9.175, 6.395], [5.873, 1.901, 11.057], [6.815, 3.069, 7.404], [0.403, 8.743, 5.405], [2.076, 5.134, 7.765], [9.358, 0.05, 8.616], [3.682, 5.298, 7.987], [0.218, 3.483, 5.211], [10.279, 6.094, 5.522], [7.656, 1.917, 5.285], [6.167, 2.696, 17.547], [2.102, 6.844, 13.161], [8.245, 4.81, 11.728], [4.455, 1.044, 10.695], [0.621, 7.326, 6.145], [3.85, 5.191, 9.582], [1.053, 1.259, 15.689], [5.438, 10.314, 10.073], [8.603, 9.328, 9.341], [2.228, 7.192, 5.934], [9.344, 8.48, 10.528], [4.264, 2.882, 6.096], [7.805, 0.562, 6.15], [8.265, 0.832, 7.695], [9.94, 2.554, 10.171], [6.036, 3.109, 10.012], [7.283, 5.186, 9.2], [6.435, 10.212, 6.145], [4.238, 3.925, 7.353], [2.735, 7.278, 15.958], [4.31, 6.599, 7.233], [2.376, 4.673, 11.791], [3.308, 7.849, 6.943], [2.845, 5.8, 10.75], [1.172, 7.67, 9.031], [2.019, 8.677, 15.445], [7.058, 3.302, 5.833], [7.688, 5.876, 10.635], [3.762, 6.996, 11.307], [5.545, 3.432, 5.216], [0.199, 7.421, 7.729], [5.775, 2.265, 12.623], [9.786, 7.283, 21.167], [4.133, 7.0, 15.221], [4.272, 3.798, 23.263], [0.39, 3.801, 24.737], [5.882, 8.958, 20.667], [8.67, 3.837, 19.328], [5.687, 5.553, 22.78], [3.158, 5.548, 22.975], [2.832, 0.297, 24.786], [2.965, 0.52, 17.543], [6.935, 2.047, 24.363], [0.704, 5.558, 20.678], [8.409, 5.549, 22.975], [6.936, 9.047, 24.364], [4.683, 3.748, 20.924], [7.364, 8.958, 19.128], [5.08, 3.771, 18.022], [8.081, 7.297, 24.787], [5.641, 3.801, 24.735], [5.685, 2.051, 22.778], [3.424, 4.115, 19.078], [1.687, 9.046, 24.365], [8.682, 0.468, 17.857], [9.929, 3.8, 21.122], [1.686, 5.547, 24.366], [4.273, 7.299, 23.264], [1.794, 0.329, 20.858], [9.879, 5.613, 19.159], [1.686, 2.048, 24.363], [0.39, 0.301, 24.737], [4.558, 5.972, 19.253], [9.524, 3.798, 23.263], [9.522, 7.3, 23.264], [0.39, 7.303, 24.739], [0.436, 2.052, 22.78], [7.68, 3.228, 17.736], [7.214, 10.456, 14.944], [8.513, 7.214, 19.578], [5.996, 5.432, 20.629], [3.159, 9.047, 22.975], [2.146, 8.983, 19.271], [0.968, 2.269, 20.71], [8.082, 0.297, 24.786], [1.973, 4.0, 20.835], [1.617, 2.038, 17.497], [6.512, 5.567, 14.834], [2.831, 7.295, 24.788], [3.158, 2.05, 22.974], [7.014, 7.256, 20.986], [8.408, 9.049, 22.975], [7.032, 1.884, 14.2], [2.832, 3.798, 24.789], [4.343, 7.493, 21.108], [9.522, 0.299, 23.262], [4.631, 0.346, 21.07], [6.247, 1.961, 20.689], [8.202, 1.853, 19.929], [4.271, 0.299, 23.262], [5.64, 0.303, 24.736], [0.437, 5.553, 22.781], [8.408, 2.05, 22.973], [5.64, 7.302, 24.739], [0.688, 9.084, 20.718], [0.437, 9.052, 22.779], [7.101, 0.074, 20.934], [4.586, 8.958, 19.095], [6.937, 5.547, 24.365], [5.687, 9.052, 22.78], [2.142, 5.814, 19.123], [7.192, 3.802, 20.817], [8.082, 3.797, 24.788], [3.322, 0.164, 19.476], [0.128, 2.471, 18.869], [0.408, 8.639, 10.08], [5.388, 10.206, 16.694], [3.197, 7.349, 19.449], [1.679, 6.063, 15.593], [9.06, 8.983, 12.02], [7.714, 8.02, 14.157], [9.804, 0.213, 21.02], [8.382, 3.283, 13.921], [8.531, 10.491, 19.489], [1.637, 5.334, 13.84], [1.859, 7.312, 20.921], [2.853, 2.329, 12.37], [3.092, 7.449, 17.53], [2.419, 3.731, 17.365], [6.055, 2.11, 16.027], [9.82, 8.958, 19.228], [1.586, 0.256, 13.072], [10.03, 9.732, 14.588], [8.22, 0.78, 12.932], [2.705, 3.949, 14.161], [8.514, 9.644, 13.744], [7.407, 5.591, 19.135], [5.785, 1.458, 18.688], [3.567, 0.375, 14.814], [6.019, 7.202, 14.834], [2.708, 2.147, 19.428], [1.878, 10.42, 14.761]]}, "structure_after_r2SCAN": {"cell_angstrom": [10.5, 10.5, 30.0], "elements": "O Si Si O O Si Si O O Si O O Si O O O O O Si O O O O O O O O O Si O O Si O O O Si Si O O O Si O O O Si O O Si O O Si Si Si O Si O O O O Si O O Si Si Si O Si Si O O O O O O Hf O Hf Hf O O O O Hf Hf O Hf O O O O O O Hf Hf O O Hf Hf O O Hf O O Hf Hf O O O O Hf Hf O O Hf O O Hf O O O O O Hf O O Hf O Hf O Hf O O O O Hf O O O Hf O O O O Hf O O Sr W O O O O O W W O Sr O O O O O O O O W O O O W O W", "tags": "0111010000010110100011110101010100000000111101111010001110010101110110011122112221212211122212112211221222211112112111221212121112222212112211211111111111111111111111111111", "positions_angstrom": [[0.079, 10.281, 7.564], [9.175, 3.982, 12.668], [5.256, 7.626, 11.631], [0.751, 3.429, 9.667], [1.404, 2.57, 7.36], [7.205, 3.612, 8.905], [5.028, 10.358, 6.928], [2.867, 2.865, 5.25], [10.083, 4.404, 7.583], [9.795, 4.608, 5.972], [2.537, 8.238, 8.332], [10.042, 0.993, 9.768], [1.362, 2.436, 5.738], [8.957, 6.924, 10.318], [6.771, 0.68, 10.499], [9.0, 10.304, 5.404], [6.453, 6.682, 11.127], [5.268, 10.115, 8.507], [1.043, 3.939, 8.159], [8.203, 4.44, 5.621], [8.59, 3.015, 9.438], [5.489, 8.06, 13.152], [9.908, 2.845, 11.753], [1.573, 6.442, 9.977], [4.459, 1.349, 6.624], [10.356, 4.92, 13.311], [0.972, 0.906, 5.348], [5.249, 8.996, 10.795], [0.024, 10.211, 5.926], [6.168, 8.077, 16.382], [4.045, 9.175, 6.395], [5.867, 1.955, 10.984], [6.815, 3.069, 7.404], [0.403, 8.743, 5.405], [2.076, 5.134, 7.765], [9.358, 0.05, 8.616], [3.682, 5.298, 7.987], [0.218, 3.483, 5.211], [10.279, 6.094, 5.522], [7.656, 1.917, 5.285], [5.952, 2.911, 17.252], [1.953, 6.972, 12.953], [8.204, 4.831, 11.686], [4.442, 1.118, 10.641], [0.621, 7.326, 6.145], [3.854, 5.204, 9.582], [0.848, 1.491, 15.396], [5.407, 10.363, 10.059], [8.602, 9.324, 9.342], [2.228, 7.192, 5.934], [9.363, 8.474, 10.51], [4.264, 2.882, 6.096], [7.805, 0.562, 6.15], [8.265, 0.832, 7.695], [9.944, 2.553, 10.161], [6.046, 3.174, 9.972], [7.332, 5.214, 9.135], [6.435, 10.212, 6.145], [4.238, 3.925, 7.353], [2.684, 7.472, 15.686], [4.31, 6.599, 7.233], [2.372, 4.719, 11.792], [3.308, 7.849, 6.943], [2.87, 5.836, 10.747], [1.173, 7.687, 9.026], [2.081, 8.894, 15.129], [7.058, 3.302, 5.833], [7.734, 5.907, 10.565], [3.848, 6.949, 11.364], [5.545, 3.432, 5.216], [0.199, 7.421, 7.729], [5.776, 2.324, 12.551], [9.645, 7.615, 20.82], [4.093, 7.078, 15.019], [4.139, 4.124, 22.934], [0.257, 4.127, 24.409], [5.75, 9.3, 20.347], [8.486, 4.16, 18.988], [5.555, 5.879, 22.452], [3.025, 5.874, 22.646], [2.699, 0.623, 24.457], [2.802, 0.81, 17.222], [6.803, 2.374, 24.035], [0.54, 5.876, 20.341], [8.276, 5.875, 22.647], [6.804, 9.373, 24.035], [4.538, 4.046, 20.595], [7.21, 9.308, 18.816], [4.843, 3.997, 17.637], [7.948, 7.623, 24.459], [5.508, 4.127, 24.407], [5.552, 2.377, 22.449], [3.237, 4.421, 18.728], [1.554, 9.372, 24.036], [8.47, 0.796, 17.536], [9.774, 4.124, 20.786], [1.554, 5.873, 24.037], [4.14, 7.625, 22.936], [1.66, 0.641, 20.551], [9.708, 5.928, 18.829], [1.554, 2.374, 24.035], [0.258, 0.627, 24.408], [4.389, 6.242, 18.936], [9.391, 4.124, 22.935], [9.39, 7.626, 22.935], [0.257, 7.629, 24.411], [0.303, 2.378, 22.451], [7.439, 3.507, 17.458], [7.15, 10.472, 14.845], [8.35, 7.544, 19.234], [5.837, 5.768, 20.297], [3.026, 9.373, 22.647], [1.995, 9.29, 18.951], [0.803, 2.57, 20.377], [7.949, 0.623, 24.457], [1.808, 4.323, 20.482], [1.431, 2.316, 17.174], [6.491, 5.615, 14.923], [2.698, 7.621, 24.459], [3.025, 2.376, 22.646], [6.883, 7.583, 20.654], [8.275, 9.375, 22.647], [7.039, 1.908, 14.09], [2.7, 4.124, 24.46], [4.232, 7.788, 20.776], [9.389, 0.625, 22.934], [4.488, 0.663, 20.771], [6.08, 2.302, 20.386], [8.039, 2.184, 19.64], [4.139, 0.625, 22.934], [5.507, 0.629, 24.408], [0.305, 5.879, 22.452], [8.276, 2.376, 22.645], [5.507, 7.628, 24.41], [0.544, 9.41, 20.387], [0.304, 9.378, 22.451], [6.972, 0.402, 20.639], [4.447, 9.301, 18.794], [6.804, 5.873, 24.036], [5.554, 9.378, 22.452], [1.959, 6.163, 18.775], [7.037, 4.144, 20.492], [7.95, 4.123, 24.459], [3.181, 0.49, 19.162], [-0.058, 2.722, 18.552], [0.424, 8.67, 10.076], [5.123, 10.336, 16.403], [3.047, 7.654, 19.146], [1.595, 6.287, 15.41], [9.016, 8.938, 12.01], [7.772, 8.028, 14.253], [9.682, 0.573, 20.688], [8.362, 3.332, 13.887], [8.371, 10.84, 19.18], [1.598, 5.448, 13.685], [1.733, 7.627, 20.624], [2.995, 2.4, 12.47], [3.042, 7.773, 17.245], [2.17, 4.035, 17.078], [5.893, 2.2, 15.787], [9.663, 9.324, 18.907], [1.36, 0.398, 12.826], [10.033, 9.775, 14.559], [8.24, 0.779, 12.874], [2.685, 4.121, 14.166], [8.507, 9.647, 13.716], [7.235, 5.924, 18.8], [5.571, 1.723, 18.433], [3.353, 0.73, 14.46], [6.016, 7.253, 14.832], [2.526, 2.452, 19.101], [1.689, 10.622, 14.507]]}, "run_times": ["melt and quench of 2 cells with the learned potential PET-MAD, 64 runs (172 atoms): 2,326 to 5,954 s each on 4 vCPUs (AMD EPYC, Intel Xeon).", "r²SCAN relaxation, 128 runs (172 atoms): 147 to 1,812 s each on 16 vCPUs (AMD EPYC, Intel Xeon).", "HSE06 single point, 4 runs (172 atoms): 486 to 867 s each on 16 vCPUs (AMD EPYC, Intel Xeon)."]}